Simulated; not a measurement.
{"formula": "IrBi2", "space_group": "P2_1/c", "property": "relaxed structure and formation energy", "method": {"name": "r²SCAN+rVV10", "program": "dft", "known_error": "On compounds with a large volume per atom in our tests, it missed measured formation enthalpies by 0.06 eV per atom and volumes by 1.7% on average. Its competing phases and elements may have used one too. Put on one zero, their energies agreed within 0.13 meV per atom in nine of ten, but about one magnetic run in fifty ended in another state."}, "notes": ["A learned potential took the relaxation's first steps, and DFT finished it. No distortion of lower symmetry was looked for, except any that an order of spins or orbitals brings, so the crystal may be unstable against one.", "The hull is built from a list of measured and predicted phases of these elements, in the same method. Most of those were relaxed by a learned potential and then loosely by DFT, which in a few left the potential's cell as it was.", "In our tests the cohesive energies of 22 transition metals missed by 0.4 eV per atom on average, and a compound carries its elements' errors in proportion.", "Without spin–orbit coupling, which lowers free atoms of Tl, Pb, Bi and Po, the cohesive energy is too high.", "A label such as Bi1 counts that element's sites, in the structure's order.", "The formation energy is relative to fcc Ir and rhombohedral Bi.", "Our list of phases has no other structure of this formula, so none was compared."], "caution": "Some of these results are doubtful; see the notes after them.", "structure": {"cell": {"a": 6.91, "b": 6.814, "c": 6.995, "beta": 115.94}, "sites": [["Ir", "4e", 0.228, 0.0014, 0.2105], ["Bi", "4e", 0.1541, 0.6396, 0.325], ["Bi", "4e", 0.3537, 0.1388, 0.622]], "relaxed_in": "r²SCAN+rVV10", "before_relaxation": {"source": "a calculated one from the Materials Project", "space_group": "P2_1/c", "cell": {"a": 6.937, "b": 6.845, "c": 7.022, "beta": 115.61}, "sites": [["Ir", "4e", 0.2287, 0.0012, 0.211], ["Bi", "4e", 0.1533, 0.6398, 0.3258], ["Bi", "4e", 0.3542, 0.1386, 0.6216]]}}, "values": {"formation_energy_eV_per_atom": -0.06, "energy_above_hull_meV_per_atom": 0, "cohesive_energy_eV_per_atom": 4.29, "band_gap_eV": 0.0, "states_at_fermi_level_per_eV_per_atom": 0.07, "unenhanced_sommerfeld_coefficient_mJ_per_K2_per_mol_of_atoms": 0.17, "density_g_per_cm3": 13.68, "volume_Å3_per_atom": 24.69, "magnetic_order": "none", "formation_energy_with_spin_orbit_eV_per_atom": 0.013, "band_gap_with_spin_orbit_eV": 0.0, "states_at_fermi_level_with_spin_orbit_per_eV_per_atom": null, "dimensions_of_bonding": 3, "is_polar": false, "nearest_neighbours_Å": {"Ir–Bi": 2.69}, "neighbours": {"Ir": "6 Bi at 2.69 to 2.78 Å and 1 Ir at 3.24 Å", "Bi1": "3 Ir (1 at 2.69 and 2 at 2.71 Å) and 1 Bi at 3.04 Å", "Bi2": "3 Ir (1 at 2.76, 1 at 2.77 and 1 at 2.78 Å) and 1 Bi at 3.04 Å"}, "lowest_mixture_of_other_formulas": [{"formula": "IrBi3", "space_group": "Im-3", "share_of_atoms": 0.889, "formation_energy_eV_per_atom": -0.052, "structure_is_by_analogy": true}, {"formula": "Ir", "share_of_atoms": 0.111}], "energy_above_that_mixture_meV_per_atom": -14}, "measured": ["Measured: band gap 0 eV (monoclinic, a metal, no gap)."], "notes_on_the_results": {"notes": ["The values with spin–orbit coupling rest on a further run, with no atom moved. All the others leave it out. In our tests on four compounds of Pb, formation energies lay 0.12 eV per atom below measured enthalpies on average without the coupling, and 0.03 below with it. Its states at the Fermi level have no value with spin–orbit coupling, since the further runs, on their own k-points, don't agree well enough with the ground state.", "The states at the Fermi level are averaged over about 0.1 eV. Its bands overlap so little that this average may be what gives it most of them, so they and the Sommerfeld coefficient are only rough.", "The relaxed crystal is itself among the listed phases, one from the Materials Project, and the Materials Project or the COD lists a sample in its space group.", "No lower state came from starting with parallel spins.", "It has no gap, as the valence and conduction bands overlap, by at least 0.19 eV.", "With spin–orbit coupling it has no gap, as the valence and conduction bands overlap by at least 0.03 eV. Without it there is none, as they overlap by at least 0.19 eV. The two overlaps come from different k-points, so a change in them needn't all be the coupling's.", "Its bands, in r²SCAN+rVV10, touch or overlap only slightly, and that functional can close a real gap."]}, "run_times": {"relaxation_and_ground_state": ["r²SCAN+rVV10 single point (12 atoms, 36 k-points, spin-polarised): 17 s on 4 vCPUs (AMD EPYC).", "r²SCAN+rVV10 single point, 4 runs (12 atoms): from 6 s (5×5×5 k-mesh, light settings) to 17 s (300 k-points) on 16 vCPUs (AMD EPYC), summing to 47 s.", "r²SCAN+rVV10 relaxation, 2 runs (12 atoms): 13 s (72 k-points, 7 steps) and 15 s (128 k-points, 4 steps) on 16 vCPUs (AMD EPYC).", "r²SCAN+rVV10 single point with band energies, 3 runs (12 atoms, 144 k-points): from 11 s (bands at 55 k-points) to 23 s (bands at 224 k-points) on 16 vCPUs (AMD EPYC), summing to 46 s.", "r²SCAN+rVV10 single point with density of states (12 atoms, 72 k-points, 576-point k-mesh for the density of states): 11 s on 16 vCPUs (AMD EPYC).", "r²SCAN+rVV10+SOC single point with density of states (12 atoms, 72 k-points, 576-point k-mesh for the density of states): 4.8 min on 16 vCPUs (AMD EPYC).", "r²SCAN+rVV10+SOC single point with band energies (12 atoms, 72 k-points, bands at 15 k-points): 25 s on 16 vCPUs (AMD EPYC).", "Together these used 2.0 vCPU-hours."]}}